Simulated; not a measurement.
{"step": "AlCl2* → AlCl* + Cl*", "face": "θ-CuAl₂(101)", "about": "Part of a network of reactions for the thermal atomic layer deposition of CuAl2 on itself. The slab was cut from the crystal at rev-vdW-DF2's lattice (a = 6.044, c = 4.870 Å), and is 6.3 Å thick, with its lowest 42% of atoms held and Al and Cu outermost. In rev-vdW-DF2 its surface energy is 20% above that of the lowest face that was tried, (001), at chemical potentials midway between those of the film's equilibria with its two neighbouring solids. In rev-vdW-DF2's tests of this slab with Cl, CO and an adatom, a finer k-mesh than the energies' moved an energy of adsorption by up to 0.03 eV (2.5%), a wider cell (where the site was the same) by 0.01 eV (1.1%), and more held layers by 0.11 eV (10.4%), where the percentages are of those energies' mean size. By rev-vdW-DF2's static energies this ending would take up more Al even at the film's Al-poor limit, so a lone fragment here binds to a face that would probably be partly covered. The film is taken to be this form of the crystal, though it may grow in another, or be amorphous.", "method": "Plane-wave PAW DFT in our DFT code. rev-vdW-DF2 made the structures and vibrations, from starts that learned potentials proposed, and r²SCAN+rVV10, optB88-vdW and RPBE are single points on those structures. optB88-vdW is close kin to rev-vdW-DF2, so their agreement shows little, and RPBE has no dispersion, so it binds large fragments too weakly. A star marks what is adsorbed. Each fragment is alone in its cell on a clean face, where a film that grows is crowded and rough. Energies are electronic, with no zero-point energy unless they say so. The slab is Al48Cu24, with its lowest 30 atoms held, in a cell of 1.41 nm² by 22.5 Å, with a dipole correction. Its k-mesh is 2×2 shifted for structures and 3×3 shifted for energies, which are extrapolated from a Gaussian smearing of 0.2 eV. Each energy had a search for lower electronic states. rev-vdW-DF2's also tested for a magnet, and the other methods have spin only where it found one. Wavenumbers are with the slab held still, so by the reduced mass the stretch of a bond to one of its atoms is too low, by up to about half where that atom is much the lighter. Reactants and products are each at their lowest found, and apart, from runs that aren't among those timed here. Atoms count as bonded within 1.22 times the sum of their covalent radii plus 0.1 Å, and hollows of different stacking aren't told apart.", "search": "The learned potential PET-MAD began 18 scans and 40 guesses with the bonds half made, and refined the lowest, which it also tried at 24 other places. Another learned potential climbed from 32 copies of the lowest tops. DFT tried 4 of the lowest paths, and a lower one may exist. Moves between sites and conformers are taken to be faster than the step. One calculator jumped between all these structures, which is the likely cause of any warning on its trajectory's energy.", "known_errors": ["Against 15 barriers of small molecules on Ru, Rh, Ir and NiAl, derived from measurements (three are those of functionals that match molecular beams, one of them RPBE), the mean absolute error was 0.41 eV (46% of the mean size) in rev-vdW-DF2, 0.50 (55%) in r²SCAN+rVV10, 0.35 (39%) in optB88-vdW and 0.16 (18%) in RPBE. On average rev-vdW-DF2 put the 7 from the gas 0.56 eV (77%) too low, the 5 splittings on the surface 0.29 eV (31%) too low and the 3 recombinations 0.28 eV (22%) too high. In rev-vdW-DF2, 29 differences between them of over 0.2 eV (0.87 on average) were 58% off, and 86% had the right sign. So rev-vdW-DF2 missed our pass mark (0.2 eV and 25%, with differences under 50% off and 85% right in sign). RPBE met it. Trends between faces are barely tested. No measured case had a halogen, a precursor or a large ligand, or was on Mo or a silicide.", "In all 26 whole reactions that were checked against tabulated enthalpies (of metal halides, carbonyls and RuO₄), all four methods put the way from the gaseous precursor to the film too far uphill, by a mean 1.6 to 1.9 eV a molecule (47% to 57% of the mean size). Their spread doesn't show this error, and how it's shared among the steps is unknown.", "A random 162 steps were searched again on PET-MAD alone, about three times as hard and from another seed. In rev-vdW-DF2 its top was over 0.1 eV lower (about 14% of a typical barrier) in 24, and that much higher in 11. Only 10 of the lower ones were converged saddles that lead to the products, and those were at most 0.5 eV lower.", "As a test of the program alone, VASP made r²SCAN+rVV10 single points on the same structures for 1099 steps of smaller fragments without spin. Its barriers differed from our DFT code's by a mean 0.004 eV (0.6% of their mean size), and by at most 0.03."], "outcome": "The top is a saddle that was converged on DFT's forces, with a negative curvature along its mode. DFT relaxations from its two sides gave the structures before and after it. Those could stop at 0.05 eV/Å, so either may be a shelf and no true minimum.", "top_above_the_reactants_eV": {"rev-vdW-DF2": 0.3, "r²SCAN+rVV10": 0.26, "optB88-vdW": 0.36, "RPBE": 0.3, "range": "0.10 eV, 33% of their mean size (0.10 eV without RPBE)"}, "reaction_energy_eV": {"rev-vdW-DF2": -0.06, "r²SCAN+rVV10": -0.18, "optB88-vdW": 0.01, "RPBE": -0.15, "range": "0.19 eV, of values near zero (0.19 eV without RPBE)", "signs": "too near zero to tell"}, "rates": {"about": "By transition-state theory, at kT/h over the highest in free energy of the top and the two sides, with no tunnelling, diffusion or count of equivalent paths. Where two fragments meet, a constant is per site, and is to be multiplied by both coverages. The adsorbate's atoms vibrate harmonically on a rigid slab, with imaginary modes and those under 50 cm⁻¹ raised to that, which understates the entropy of what is loosely bound.", "°C": [200, 300, 400], "forward": {"rev-vdW-DF2_zero_point_change_to_the_top_eV": -0.01, "rev-vdW-DF2_prefactor_over_the_top_at_300_°C_per_s": "1.7e+12", "log10_rate_constant_per_s": {"rev-vdW-DF2": [9.2, 9.7, 10.1], "r²SCAN+rVV10": [9.6, 10.1, 10.4], "optB88-vdW": [8.5, 9.2, 9.6], "RPBE": [9.2, 9.7, 10.1], "range": [1.1, 0.9, 0.8], "range_without_RPBE": [1.1, 0.9, 0.8]}}, "backward": {"rev-vdW-DF2_zero_point_change_to_the_top_eV": 0.0, "rev-vdW-DF2_prefactor_over_the_top_at_300_°C_per_s": "1.5e+12", "log10_rate_constant_per_s": {"rev-vdW-DF2": [8.4, 9.0, 9.5], "r²SCAN+rVV10": [7.5, 8.3, 8.9], "optB88-vdW": [8.5, 9.1, 9.6], "RPBE": [7.5, 8.3, 8.9], "range": [1.0, 0.8, 0.7], "range_without_RPBE": [1.0, 0.8, 0.7]}}}, "in_rev-vdW-DF2": {"apart": {"AlCl2*": "Al to 1 Al and 1 Cu; Cl to 1 Al", "AlCl*": "Al to 5 Al and 1 Cu", "Cl*": "Cl to 1 Al and 1 Cu"}, "along_the_path": {"before": {"eV_against_the_top_on_the_structures_mesh": -0.06, "parting_Al1–Cl3_Å": 2.42, "bonded": "Al to 3 Al and 1 Cu; Cl to 1 Al"}, "top": {"eV_against_the_top_on_the_structures_mesh": 0.0, "parting_Al1–Cl3_Å": 2.88, "bonded": "Al to 3 Al and 1 Cu; Cl to 1 Al"}, "after": {"eV_against_the_top_on_the_structures_mesh": -0.16, "parting_Al1–Cl3_Å": 4.32, "bonded": "Al to 3 Al and 2 Cu; Cl to 1 Al and 1 Cu"}}, "at_the_top": {"bonds_to_the_slab_Å": {"Al1–Cu(s)": [2.48], "Al1–Al(s)": [2.74, 2.79, 2.98], "Cl3–Al(s)": [2.23]}, "own_bonds_Å": {"Al1–Cl2": 2.13}, "bader_charge_e": -0.42, "bader_charges_e": {"Al1": 1.19, "Cl2": -0.8, "Cl3": -0.81}, "work_function_eV": {"clean": 4.6, "with_it": 4.99}, "d_band_centre_of_the_bonded_atoms_when_clean_eV": -3.3, "largest_move_of_a_slab_atom_Å": 0.72, "wavenumbers_cm-1": "61i 42 74 95 98 140 182 265 488", "structure_Å": "Al1 0.00 0.00 1.09; Cl2 -0.32 0.47 3.15; Cl3 -1.17 -2.55 1.75; Al(s) 0.05 -0.37 -1.86; Al(s) -1.97 1.07 -0.57; Cu(s) 2.06 -0.42 -0.22; Al(s) 1.28 2.10 -0.10; Al(s) -2.30 -2.13 -0.13"}}, "run_times": ["a search for a fragment's poses with the learned potential PET-MAD (75 atoms): 573 s on 16 vCPUs (Intel Xeon).", "a search for a step's saddles with the learned potential PET-MAD (75 atoms): 582 s on 16 vCPUs (Intel Xeon).", "rev-vdW-DF2 search for a saddle and its ends in our DFT code, with the learned potential PET-MAD choosing the steps, 2 runs (75 atoms): 357 to 489 s each on 16 vCPUs (AMD EPYC, Intel Xeon).", "rev-vdW-DF2 relaxation of a slab in our DFT code (72 atoms): 53 s on 16 vCPUs (Intel Xeon).", "rev-vdW-DF2 single point on a slab in our DFT code, with a search for lower electronic states, 3 runs (72 to 75 atoms): 18 to 276 s each on 16 vCPUs (AMD EPYC, Intel Xeon).", "r²SCAN+rVV10 single point on a slab in our DFT code, with a search for lower electronic states, 2 runs (72 to 75 atoms): 128 to 152 s each on 16 vCPUs (AMD EPYC, Intel Xeon).", "optB88-vdW single point on a slab in our DFT code, with a search for lower electronic states, 2 runs (72 to 75 atoms): 28 to 74 s each on 16 vCPUs (AMD EPYC, Intel Xeon).", "RPBE single point on a slab in our DFT code, with a search for lower electronic states, 2 runs (72 to 75 atoms): 21 to 25 s each on 16 vCPUs (AMD EPYC).", "searches for saddles and their ends with a learned potential, and not DFT (75 atoms): 29 s on one shared H100.", "rev-vdW-DF2 force constants of an adsorbate by finite differences in our DFT code (75 atoms): 337 s on 16 vCPUs (Intel Xeon)."]}